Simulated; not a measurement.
{"formula": "LiInSn2Cl6", "space_group": "R3", "property": "spin–orbit splittings at the band edges", "method": {"name": "r²SCAN with spin–orbit coupling", "program": "dft", "known_error": "In our tests on 11 semiconductors with no atom heavier than tellurium, r²SCAN's split-off energies were typically 5% under the measured ones (in Carrier and Wei, arXiv:cond-mat/0403409), while its gaps are usually too narrow, and its spin splittings have had only one test against measurement (Sakano et al., arXiv:1205.3005)."}, "notes": ["The bands, and so the gap, were made self-consistent with spin–orbit coupling, with no atom moved.", "Coordinates of k are in the reciprocal axes of the conventional cell.", "The remaining notes are on the crystal's structure and ground state.", "The gap of a halide in r²SCAN+rVV10 is typically 25 to 35% too narrow, by our tests."], "values": {"r²SCAN_gap_without_the_coupling_eV": 2.67, "r²SCAN_gap_with_the_coupling_eV": 2.55, "valence_top_at": "Γ", "conduction_bottom_at": "near k = (0, 0, 0.38)", "valence_spin_splitting_meV": 0, "valence_spin_splitting_coefficient_α_eV_Å": 0.08, "conduction_spin_splitting_meV": 300, "conduction_spin_splitting_coefficient_α_eV_Å": 1.1}, "structure": {"cell": {"a": 6.875, "c": 20.762}, "sites": [["Li", "3a", 0, 0, 0], ["In", "3a", 0, 0, 0.4693], ["Sn", "3a", 0, 0, 0.1917], ["Sn", "3a", 0, 0, 0.6602], ["Cl", "9b", 0.0076, 0.3977, 0.5913], ["Cl", "9b", 0.0437, 0.7119, 0.7346]], "relaxed_in": "r²SCAN+rVV10", "starting_structure": "a calculated one from the Alexandria database"}, "ground_state": {"method": "r²SCAN+rVV10", "program": "dft", "energy_above_hull_meV_per_atom": 88, "magnetic_order": "none"}, "notes_on_the_results": {"notes": ["Without the coupling, neither edge is a threefold level that lies clear of the other bands, so no split-off energy is given.", "Spins at the valence edge: the band's two branches lie within 1 meV of each other. Near Γ they part by 2αk, with a linear coefficient α of 0.08 eV Å across [0 0 1] and under 0.05 along it. The spins circle round the point at right angles to k, in Rashba's pattern. Their component along any one axis makes up at most 45% of their squared length, with each direction of k weighted by its splitting squared. Rashba's pattern makes up 90% of the spins' squared length, with the same weights.", "Spins at the conduction edge: the next level's spin isn't opposed to the edge's. The edge and the nearest level with an opposed spin lie 300 meV apart. The edge lies 0.113 Å⁻¹ from Γ, where time reversal makes them meet, and 71 meV lower than the band there. Near Γ they part by 2αk, with a linear coefficient α of 1.05 eV Å along [0 0 1] and 0.57 across it. The spins mix Rashba's pattern with a radial one. Their component along any one axis makes up at most 69% of their squared length, with each direction of k weighted by its splitting squared. But the spin–orbit field that splits the branches keeps less to one axis than the spins do, since they follow it more fully along some axes than along others. The field's share, which is the largest α² over the sum of α² along α's three principal axes, is 63%, and counts as the overall share. Rashba's pattern makes up 27% of the spins' squared length, with the same weights."]}, "run_times": {"this_property": ["r²SCAN single point, 2 runs (10 atoms): 10 s (50 k-points) and 26 s (196 k-points) on 4 vCPUs (Intel Xeon).", "r²SCAN single point with band energies, 3 runs (10 atoms, 50 k-points): from 9 s (bands at 19 k-points) to 28 s (bands at 41 k-points) on 4 vCPUs (Intel Xeon), summing to 60 s.", "r²SCAN+SOC single point with band energies (10 atoms, 50 k-points, with a search for the band edges over many further k-points): 56 s on 16 vCPUs (Intel Xeon).", "Together these used 21 vCPU-minutes."]}}